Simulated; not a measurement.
{"formula": "Sc8IrIn2", "space_group": "Immm", "property": "magnetic ground state among collinear orders", "method": {"name": "r²SCAN", "program": "dft", "known_error": "On metals with no moment on V to Ni or in an f shell in our tests, it told rightly whether a magnet has a net moment or is an antiferromagnet in 4 of 7, gave moments to 7 of 18 that have no magnetic order, and made weak magnets' moments several times too large. Its competing phases and elements may have used any of our builds. Put on one zero, their energies agreed within 0.13 meV per atom in nine of ten, but about one magnetic run in fifty ended in another state."}, "notes": ["The moments are spins alone, and a site's is that within a sphere whose radius is about 0.4 of its atom's shortest bond.", "A label such as Sc1 counts that element's sites, in the structure's order.", "The values with spin–orbit coupling rest on a further run, with no atom moved and the spins started along c. All the others leave it out.", "The polarisation is averaged over about 0.1 eV.", "r²SCAN can give a metal moments that are too large, or that the real one lacks, and can choose the wrong order."], "caution": "Some of these results are doubtful; see the notes after them.", "structure": {"cell": {"a": 5.048, "b": 6.605, "c": 14.847}, "sites": [["Sc", "4g", 0, 0.2456, 0], ["Sc", "4i", 0, 0, 0.1866], ["Sc", "8l", 0, 0.2379, 0.3706], ["Ir", "2b", 0, 0.5, 0.5], ["In", "4j", 0.5, 0, 0.3143]], "relaxed_in": "r²SCAN", "starting_structure": "a calculated one from the Alexandria database"}, "values": {"magnetic_order": "ferromagnetic", "kind_of_order_is_decided_in_this_method": true, "net_moment_μB_per_formula_unit": 3.93, "magnetisation_T": 0.19, "site_moments_μB": {"Sc1": 0.3, "Sc2": 0.54, "Sc3": 0.22, "Ir": -0.06, "In": -0.07}, "spin_polarisation_at_fermi_level_percent": 47, "with_spin_orbit": {"sizes_of_spin_moments_μB": {"Sc": {"from": 0.22, "to": 0.54}}, "net_spin_moment_μB_per_formula_unit": 3.9}, "without_it_on_the_same_k_points": {"sizes_of_spin_moments_μB": {"Sc": {"from": 0.22, "to": 0.54}}, "net_spin_moment_μB_per_formula_unit": 3.9}, "list_of_orders": [{"order": "parallel spins", "energy_meV_per_magnetic_atom": 0}, {"order": "spins opposed in none of the Sc1–Sc3 pairs at 3.17 Å, half of the Sc2–Sc3 pairs at 3.18 Å, none of the Sc3–Sc3 pairs at 4.38 Å and half of the Sc2–Sc2 pairs at 4.56 Å (0.2 to 0.5 μB on only 5/8 of the Sc)", "energy_meV_per_magnetic_atom": 24}, {"order": "spins opposed in half of the Sc2–Sc2 pairs at 4.56 Å and all of the Sc1–Sc1 pairs at 5.05 Å (0.2 to 0.5 μB on only half of the Sc)", "energy_meV_per_magnetic_atom": 25}]}, "ground_state": {"method": "r²SCAN", "program": "dft", "energy_above_hull_meV_per_atom": 60}, "notes_on_the_results": {"notes": ["By their coarse meshes of k-points, the list's energies can be several meV off.", "This is the lowest state found from 22 collinear starts. The list's distances and energies, per magnetic atom, are from rougher runs with fewer k-points, on the structure relaxed from parallel spins. With the two compared states relaxed and with the full k-points, the best other state (spins opposed in half of the Sc1–Sc3 pairs at 3.17 Å, half of Sc2–Sc3 at 3.18 Å, none of Sc3–Sc3 at 4.38 Å, half of Sc2–Sc2 at 4.56 Å and all of Sc1–Sc1 at 5.05 Å) lies 23 meV per magnetic atom higher. The list leaves out further states, from +29 up. The atoms that count as magnetic here are half of the Sc."]}}